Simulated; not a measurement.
{"formula": "CaRh4Ga2Si", "space_group": "R-3m", "property": "orbital make-up of the electronic states", "method": {"name": "r²SCAN, with Löwdin's projections of the states", "program": "our DFT code", "known_error": "In our tests on 61 crystals, our DFT code and VASP agreed within 0.05 eV on a centre and 1 point on a share nine times in ten, but another choice of orbitals often changes a share by 10 to 60% of itself, and typically moves a centre by 0.1 eV, or by 0.3 for an early metal's d and 0.7 for a metal's p."}, "notes": ["Our DFT code projects the states on free atoms' orbitals, made orthogonal by Löwdin's method, and our own script averages over energy, so counts and shares are approximate.", "A shell's centre is the mean energy of the middle 80% of its filled states, over all its element's atoms, and its marks are the means around their 10% and 90% points. Its count includes its share of the bonds, so a formally empty shell has one too.", "Energies are from the Fermi level, and states are counted down to −12 eV, or −17 for Ga 4s, Ga 4p and Si 3p. A shell may have gaps between its marks, so its centre is a mean and needn't be a level. Weight in a distant band can pull a mark far out, and the centre too.", "Densities of states are of both spins, and are converged to about 5%, except beside narrow peaks and in dips. Those at the Fermi level are averaged over about 0.1 eV, so beside a steep edge they take in its tail.", "The rest of the states lies in shells that aren't named, such as most elements' outer s, or in no orbital, as between the atoms. Most metals' empty p shells aren't projected on, so their neighbours' counts and shares take in part of that weight.", "The empty d shell of Ca is projected on for the shares, and not for the counts.", "The d shell of Ca is wide enough to take in part of the neighbours' states, so its weight at the Fermi level can be too high."], "structure": {"cell": {"a": 4.254, "c": 23.546}, "sites": [["Ca", "3a", 0, 0, 0], ["Rh", "6c", 0, 0, 0.1341], ["Rh", "6c", 0, 0, 0.4023], ["Ga", "6c", 0, 0, 0.2458], ["Si", "3b", 0, 0, 0.5]], "relaxed_in": "r²SCAN", "starting_structure": "a calculated one from the Alexandria database"}, "values": {"filled_shells": {"Rh 4d": {"electrons_per_atom": 8.5, "centre_eV": -2.61, "lower_mark_eV": -5.0, "upper_mark_eV": -1.0}, "Ga 4s": {"electrons_per_atom": 1.2, "centre_eV": -7.09, "lower_mark_eV": -8.6, "upper_mark_eV": -2.9}, "Ga 4p": {"electrons_per_atom": 2.2, "centre_eV": -3.38, "lower_mark_eV": -6.6, "upper_mark_eV": -0.6}, "Si 3p": {"electrons_per_atom": 2.5, "centre_eV": -4.89, "lower_mark_eV": -7.8, "upper_mark_eV": -1.5}}, "states_at_the_fermi_level_per_eV_per_atom": 0.29, "mean_states_per_eV_per_atom_in_ranges_from_the_fermi_level": {"−1.5 to 0 eV": 0.74, "−0.3 to 0 eV": 0.35, "0 to 0.3 eV": 0.25, "0 to 1.5 eV": 0.35}, "shares_at_the_fermi_level_percent": {"Rh 4d": 47, "Ga 4p": 29, "Si 3p": 6, "Ca 3d": 5, "Ga 4s": 3, "the rest": 10}, "states_at_the_fermi_level_per_eV_per_atom_of_its_element": {"Ca 3d": 0.13, "Rh 4d": 0.27, "Ga 4s": 0.03, "Ga 4p": 0.34, "Si 3p": 0.13}}, "ground_state": {"method": "r²SCAN", "program": "our DFT code", "energy_above_hull_meV_per_atom": 105, "magnetic_order": "none"}, "notes_on_the_results": {"notes": ["Within 1.5 eV of the Fermi level the density of states, per eV and atom and averaged over about 0.1 eV, is highest (1.35) at the lower end of that range. Within 1.5 eV of the Fermi level it is lowest (0.23) at +0.25 eV."]}, "run_times": {"this_property": ["Our DFT code, r²SCAN single point with density of states, 2 runs (8 atoms, 10×10×10 k-mesh, 18×18×18 k-mesh for the density of states): 24 to 33 s each on 16 vCPUs (AMD EPYC).", "Of these, the runs added for the analysis of the shells (methods run: r²SCAN) used 8.8 vCPU-minutes.", "Of these, the runs added for the analysis of the Fermi level (methods run: r²SCAN) used 6.4 vCPU-minutes.", "A calculation may also rest on runs that weren't added for it."]}}